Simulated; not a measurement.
{"formula": "Hf2FePdSb2", "space_group": "I-42d", "property": "Mössbauer parameters", "of": {"nucleus": "121Sb"}, "method": {"name": "r²SCAN", "program": "dft", "known_error": "In our tests its isomer shifts missed 16 measured ones by 0.5 mm/s on average, and its quadrupole couplings missed 83 measured ones of various elements, three of them Sb's, by 10% in the median."}, "notes": ["The parameters are for atoms at rest. Velocities are for the γ ray of 37.13 keV. The coupling is eQVzz, for the ground level's tabulated quadrupole moment Q of −543 mb (Stone, IAEA, INDC(NDS)-0833, 2021).", "The isomer shift is against InSb, from the density at the nucleus by a straight line that is fitted to the measured shifts of 16 sites. In our tests that line put InSb itself at +0.47 mm/s, and not at zero. How well it ranks similar crystals hasn't been tested.", "Spin–orbit coupling is left out, which can move the gradients at and beside Hf and Sb. In our tests it moved some heavy elements' by next to nothing, and Bi's in Bi₂Se₃ by over half.", "Where the asymmetry is near 1, the signs and Vzz's axis say little."], "caution": "The crystal's structure or ground state is in some doubt; see the notes after the results.", "structure": {"cell": {"a": 6.207, "c": 12.28}, "sites": [["Hf", "8d", 0.2379, 0.25, 0.125], ["Fe", "4a", 0, 0, 0], ["Pd", "4b", 0, 0, 0.5], ["Sb", "8d", 0.7655, 0.25, 0.125]], "relaxed_in": "r²SCAN", "starting_structure": "a calculated one from the Open Quantum Materials Database"}, "values": {"sites": {"Sb": {"isomer_shift_mm_per_s": 2.82, "quadrupole_coupling_mm_per_s": 2.0, "Vzz_1e21_V_per_m2": -4.55, "asymmetry": 0.86, "Vzz_axis": "at 34° to its shortest bond (to Fe)"}}}, "ground_state": {"method": "r²SCAN", "program": "dft", "energy_above_hull_meV_per_atom": 0, "magnetic_order": "none"}, "notes_on_the_results": {"notes": ["By Löwdin's projections, Sb's valence shell holds 1.47 s and 3.71 p electrons, of which the p orbital along the axis of Vzz holds 1.24 electrons, and the two across it 1.24 each on average. These counts move charge from anions to cations, so they compare only between sites with like neighbours, and to about 0.03 electron. In our tests an imbalance of under 0.2 electron followed the gradient poorly. In a few test crystals an s electron was worth about −19 mm/s of shift, and a p electron +1.", "The remaining notes are on the crystal's structure and ground state.", "Without spin–orbit coupling, a narrow gap in r²SCAN of a compound of Sb, Te, Hg or Tl can be too wide as well as too narrow."]}, "run_times": {"this_property": ["r²SCAN single point with electric field gradients (12 atoms, 144 k-points): 28 s on 4 vCPUs (AMD EPYC).", "r²SCAN single point (12 atoms, 144 k-points): 43 s on 4 vCPUs (AMD EPYC).", "Together these used 4.7 vCPU-minutes."]}}